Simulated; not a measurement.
{"series": "dissociative adsorption, as the crystal changes (reaction: NH₂N(CH₃)₂(g) → NH₂* + N(CH₃)₂*; face: (11-20); cover of the other sites: none; site: two bonded surface atoms)", "what_changes": "the crystal", "about": "These values are gathered from the members' own records, and the series may have further members that aren't given here. A pair of members is compared in the methods that have both. The methods disagree on it if two put it in opposite orders, each by more than any stated margin, and it's otherwise too close to tell if one is within that margin. Signs are counted likewise. A percentage is null where the mean size is within the margin. Agreement between methods doesn't show that they're right.", "quantities": [{"quantity": "the adsorption energy, in eV", "methods_and_checks": ["Plane-wave PAW DFT on slabs in VASP 6.6.1, with no zero-point terms. A learned potential proposed the structures, r²SCAN+rVV10 converged them, and any other method is a single point on those. This sort of step missed our check against measurements. Against 3 measured activation energies of hydrides' and HCl's sticking on Si(001) and Ge(001), with zero-point terms added and the lowest of our mechanisms for each, r²SCAN+rVV10 was off by 0.33 eV on average (98% of their mean size), and too low in each. On the same structures the error was 0.26 eV (77%) in HSE06-D3(BJ), 0.21 eV (62%) in rev-vdW-DF2, 0.19 eV (57%) in RPBE. An apparent activation energy of sticking is only a rough measure of the saddle's energy from the gas. These checks, and any counts of repeated searches, are from calculations in our DFT code, another code. On our DFT code's structures for 81 cases, VASP's barriers and energies differed from that code's by a mean 0.016 eV in r²SCAN+rVV10 (1.4% of their mean size), by 0.009 eV or less in HSE06-D3(BJ) and RPBE (under 1%), and by 0.031 eV in rev-vdW-DF2 (3%). In the 38 quickest of 64 cases that were repeated whole, r²SCAN+rVV10's values differed by a median 0.013 eV (1%). But three of those searches ended with another path or site, and had values up to fourfold, or 1.5 eV, apart. RPBE has no dispersion term, so can put a state that dispersion binds, as it does a large adsorbed molecule, far too high. The methods' agreement is therefore also counted without it."], "members": [{"member": "AlN, at two bonded surface atoms (bare Al and bare N)", "note": "Its own record lists a doubt. Its reaction energy is for the product in which NH₂ goes to the Al atom and N(CH₃)₂ to the N atom, and its other values are for a path on which NH₂ goes to the N atom and N(CH₃)₂ to the Al atom.", "r²SCAN+rVV10": -2.1, "HSE06-D3(BJ)": -2.15, "rev-vdW-DF2": -1.96, "RPBE": -1.16}, {"member": "GaN, at two bonded surface atoms (bare Ga and bare N)", "r²SCAN+rVV10": -1.94, "HSE06-D3(BJ)": -1.93, "rev-vdW-DF2": -1.73, "RPBE": -0.82}], "agreement": {"margin": 0.03, "all methods but RPBE": {"on_each_member's_sign": {"agree": 2, "disagree": 0}, "on_each_pair's_order": {"agree": 1, "disagree": 0}}, "all methods": {"on_each_member's_sign": {"agree": 2, "disagree": 0}, "on_each_pair's_order": {"agree": 1, "disagree": 0}}, "HSE06-D3(BJ) against r²SCAN+rVV10": {"on_each_member's_sign": {"agree": 2, "disagree": 0}, "on_each_pair's_order": {"agree": 1, "disagree": 0}, "mean_difference": -0.02, "mean_absolute_difference_as_percent_of_the_mean_size": 1.5, "mean_absolute_difference_in_changes_between_members_as_percent_of_their_mean_size": 37.5}, "rev-vdW-DF2 against r²SCAN+rVV10": {"on_each_member's_sign": {"agree": 2, "disagree": 0}, "on_each_pair's_order": {"agree": 1, "disagree": 0}, "mean_difference": 0.175, "mean_absolute_difference_as_percent_of_the_mean_size": 8.7, "mean_absolute_difference_in_changes_between_members_as_percent_of_their_mean_size": 43.7}, "RPBE against r²SCAN+rVV10": {"on_each_member's_sign": {"agree": 2, "disagree": 0}, "on_each_pair's_order": {"agree": 1, "disagree": 0}, "mean_difference": 1.03, "mean_absolute_difference_as_percent_of_the_mean_size": 51.0, "mean_absolute_difference_in_changes_between_members_as_percent_of_their_mean_size": 112.5}}}, {"quantity": "the reaction energy, in eV", "methods_and_checks": ["Plane-wave PAW DFT on slabs in VASP 6.6.1, with no zero-point terms. A learned potential proposed the structures, r²SCAN+rVV10 converged them, and any other method is a single point on those. This sort of step missed our check against measurements. Against 3 measured activation energies of hydrides' and HCl's sticking on Si(001) and Ge(001), with zero-point terms added and the lowest of our mechanisms for each, r²SCAN+rVV10 was off by 0.33 eV on average (98% of their mean size), and too low in each. On the same structures the error was 0.26 eV (77%) in HSE06-D3(BJ), 0.21 eV (62%) in rev-vdW-DF2, 0.19 eV (57%) in RPBE. An apparent activation energy of sticking is only a rough measure of the saddle's energy from the gas. These checks, and any counts of repeated searches, are from calculations in our DFT code, another code. On our DFT code's structures for 81 cases, VASP's barriers and energies differed from that code's by a mean 0.016 eV in r²SCAN+rVV10 (1.4% of their mean size), by 0.009 eV or less in HSE06-D3(BJ) and RPBE (under 1%), and by 0.031 eV in rev-vdW-DF2 (3%). In the 38 quickest of 64 cases that were repeated whole, r²SCAN+rVV10's values differed by a median 0.013 eV (1%). But three of those searches ended with another path or site, and had values up to fourfold, or 1.5 eV, apart. RPBE has no dispersion term, so can put a state that dispersion binds, as it does a large adsorbed molecule, far too high. The methods' agreement is therefore also counted without it."], "members": [{"member": "AlN, at two bonded surface atoms (bare Al and bare N)", "note": "Its own record lists a doubt. Its reaction energy is for the product in which NH₂ goes to the Al atom and N(CH₃)₂ to the N atom, and its other values are for a path on which NH₂ goes to the N atom and N(CH₃)₂ to the Al atom.", "r²SCAN+rVV10": -2.02, "HSE06-D3(BJ)": -2.04, "rev-vdW-DF2": -1.88, "RPBE": -0.71}, {"member": "GaN, at two bonded surface atoms (bare Ga and bare N)", "r²SCAN+rVV10": -1.74, "HSE06-D3(BJ)": -1.67, "rev-vdW-DF2": -1.49, "RPBE": -0.31}], "agreement": {"margin": 0.03, "all methods but RPBE": {"on_each_member's_sign": {"agree": 2, "disagree": 0}, "on_each_pair's_order": {"agree": 1, "disagree": 0}}, "all methods": {"on_each_member's_sign": {"agree": 2, "disagree": 0}, "on_each_pair's_order": {"agree": 1, "disagree": 0}}, "HSE06-D3(BJ) against r²SCAN+rVV10": {"on_each_member's_sign": {"agree": 2, "disagree": 0}, "on_each_pair's_order": {"agree": 1, "disagree": 0}, "mean_difference": 0.025, "mean_absolute_difference_as_percent_of_the_mean_size": 2.4, "mean_absolute_difference_in_changes_between_members_as_percent_of_their_mean_size": 32.1}, "rev-vdW-DF2 against r²SCAN+rVV10": {"on_each_member's_sign": {"agree": 2, "disagree": 0}, "on_each_pair's_order": {"agree": 1, "disagree": 0}, "mean_difference": 0.195, "mean_absolute_difference_as_percent_of_the_mean_size": 10.4, "mean_absolute_difference_in_changes_between_members_as_percent_of_their_mean_size": 39.3}, "RPBE against r²SCAN+rVV10": {"on_each_member's_sign": {"agree": 2, "disagree": 0}, "on_each_pair's_order": {"agree": 1, "disagree": 0}, "mean_difference": 1.37, "mean_absolute_difference_as_percent_of_the_mean_size": 72.9, "mean_absolute_difference_in_changes_between_members_as_percent_of_their_mean_size": 42.9}}}]}